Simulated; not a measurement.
{"material": "Pmc2₁ ScAlN₂(110) on Pm-3m NiAl(110)", "what": "A dielectric film's permittivity, and the inverse capacitance of its ideal interface, calculated in r²SCAN+rVV10", "check_against_measurements": "The interface capacitance from this method failed its check against measurements, so it is only an ideal, abrupt interface's and shouldn't be taken for a real device's. On six measured capacitors it did worse than guessing, being about 60 m²/F too low for two of amorphous Al₂O₃, for which sapphire stood in, and from 7 too low to 9 too high for the others. The permittivities were far better than guessing, but also missed the bars that were set beforehand: the static one through a few crystals with soft modes, and the electronic one narrowly.", "cell": {"method": "Both lattices are from r²SCAN+rVV10 in VASP, and the electrode is strained to fit the film. This is the pair's smallest fit, whose faces needn't be those that would grow. The learned potential PET-MAD, with D3's dispersion, relaxed 32 placings and chose the endings and how the two lie. r²SCAN+rVV10 in our DFT code then relaxed the stack to 0.01 eV/Å, within any symmetry that it nearly had, and with the electrode's last 3 Å held where that potential left it. The DFT runs have no spin. It wasn't searched for unstable modes, and nothing tests whether the two would react.", "film": {"bulk_lattice_lengths_A": [3.322, 5.916, 4.934], "atoms": 64, "thickness_between_outer_atoms_A": 21.3, "plane_at_the_interface_before_relaxing": "2 N and 1 Al and 1 Sc"}, "electrode": {"bulk_lattice_lengths_A": [2.857, 2.857, 2.857], "atoms": 30, "thickness_between_outer_atoms_A": 8.8, "plane_at_the_interface_before_relaxing": "3 Ni and 3 Al", "strain_in_the_plane": "−0.3% and −3.1%"}, "shortest_distance_across": "1.95 Å, from the electrode's Al to the film's N"}, "warnings": ["The film is one ordered cell that stands in for an alloy, and its face is named on that cell's axes."], "definitions": "The permittivity is along the film's normal. For a film of thickness t, 1/C per area is t/(ε ε₀) plus this one interface's inverse capacitance, and a capacitor's other interface adds its own. t counts from where the film would begin if all its atoms had the density of its middle, and each Å by which that plane is moved into the film adds 11.29/ε m²/F. A negative value only means that the film acts thinner than t. The added oxide thickness is the same quantity in Å of SiO₂. The electrode's imperfect screening is included. A small part of that, the Fermi level's rise within its bands, was worked out from its levels outside the program. Here t counts from 0.84 Å above the electrode's highest atom. Our DFT code's own output counts t from the input's dielectric_boundary, midway between the two sides, and lacks that small part, so it prints another value.", "with_relaxed_ions": {"method": "r²SCAN+rVV10, on 5×4 k-points with 0.15 eV of Gaussian smearing. A charged sheet over the film draws in 3×10¹² electrons per cm², and the values come from a straight line through the potential's change in the film. The ions relax in its field, at 0 K, with the film free along its normal and in shear but clamped in its plane. Constant forces cancel those that the first relaxation left.", "program": "Our DFT code (PAW, 500 eV)", "known_error": "The permittivity was a median of 4% from measurements at room temperature, on 39 crystals, but four of the five measured above 30 came out 18 to 110% too high. The inverse capacitance failed its check, and in trials on about 40 stacks a thicker film, a tighter relaxation or an electrode's finer k-mesh moved it by up to 0.8 m²/F, but for one that then fell into another structure.", "errors_from_the_lines_bend_and_any_leak_alone": {"permittivity": 0.03, "inverse_capacitance_m2_per_F": 0.04}, "static_permittivity": 10.3, "inverse_interface_capacitance_m2_per_F": -0.2, "added_oxide_thickness_A": -0.1}, "with_frozen_ions": {"method": "r²SCAN+rVV10, on 5×4 k-points with 0.15 eV of Gaussian smearing. A charged sheet over the film draws in 3×10¹² electrons per cm², and the values come from a straight line through the potential's change in the film. The ions are frozen.", "program": "Our DFT code (PAW, 500 eV)", "known_error": "The permittivity was 5% too high on average, against 36 measured crystals. This inverse capacitance wasn't compared with measurements. A k-mesh twice as fine moved it by up to 0.3 m²/F on ten electrodes. VASP repeated it within 0.5 on five of the six stacks that had a value in both codes.", "errors_from_the_lines_bend_and_any_leak_alone": {"permittivity": 0.009, "inverse_capacitance_m2_per_F": 0.04}, "electronic_permittivity": 5.37, "inverse_interface_capacitance_m2_per_F": -0.3, "added_oxide_thickness_A": -0.1}, "bulk_crystal": {"method": "The dielectric response of the film's bulk crystal in r²SCAN+rVV10, along the film's normal, at 0 K and in a fixed cell", "program": "our DFT code", "known_error": "Against measurements, the electronic value was 5% too high on average (41 crystals). The static one was a median of 5% off (43), but up to 60% too high where a mode is soft, and over three times too high in rutile.", "pressure_at_this_lattice_GPa": -0.7, "static_permittivity": 10.3, "electronic_permittivity": 5.37}, "structure": {"about": "As relaxed above. The first 64 atoms are the film's.", "cell_in_the_plane_A": [[4.934, 0.0], [0.0, 6.784]], "symbols": "N Sc Al N N Al Sc N N Sc Al N N Al Sc N N Sc Al N N Al Sc N N Sc Al N N Al Sc N N Sc Al N N Al Sc N N Sc Al N N Al Sc N N Sc Al N N Al Sc N N Sc Al N N Al Sc N Ni Al Ni Al Ni Al Ni Al Ni Al Ni Al Ni Al Ni Al Ni Al Ni Al Ni Al Ni Al Ni Al Ni Al Ni Al", "positions_A": "4.43 3.09 37.63; 2.46 3.03 37.81; 2.61 6.36 37.34; 4.34 6.26 37.69; 1.88 4.76 36.89; -0.02 4.71 36.84; 4.86 1.24 36.82; 2.09 1.25 36.72; 4.55 4.73 34.89; 2.40 4.64 34.87; 2.51 1.22 34.81; 4.38 1.10 34.80; 1.92 6.43 34.00; 0.03 6.34 33.93; 4.86 2.87 33.89; 2.09 2.83 33.83; 4.57 6.36 32.02; 2.41 6.31 32.00; 2.50 2.84 31.94; 4.38 2.74 31.90; 1.92 1.29 31.08; 0.03 1.20 31.03; 4.87 4.51 31.00; 2.10 4.47 30.97; 4.57 1.21 29.13; 2.41 1.16 29.10; 2.50 4.48 29.07; 4.38 4.37 29.02; 1.92 2.93 28.19; 0.04 2.83 28.14; 4.88 6.14 28.11; 2.10 6.10 28.08; 4.57 2.85 26.24; 2.41 2.81 26.21; 2.50 6.11 26.18; 4.38 6.01 26.13; 1.92 4.57 25.30; 0.04 4.47 25.25; 4.88 0.99 25.23; 2.10 0.95 25.20; 4.57 4.49 23.34; 2.41 4.45 23.31; 2.50 0.96 23.30; 4.38 0.87 23.26; 1.92 6.22 22.40; 0.04 6.12 22.37; 4.88 2.63 22.35; 2.09 2.58 22.32; 4.56 6.17 20.48; 2.41 6.13 20.41; 2.50 2.60 20.42; 4.38 2.51 20.38; 1.92 1.10 19.45; 0.04 0.99 19.48; 4.87 4.30 19.53; 2.08 4.23 19.49; 4.55 1.00 17.59; 2.39 1.04 17.42; 2.48 4.27 17.60; 4.35 4.20 17.58; 1.78 2.87 16.54; -0.06 2.66 16.74; 0.02 5.91 16.61; 2.17 5.88 16.68; 3.65 3.36 6.16; 1.18 3.36 6.00; 0.36 2.23 8.15; 4.47 4.49 8.11; 3.68 3.35 10.12; 1.22 3.38 10.22; 0.42 2.24 12.23; 4.48 4.47 12.14; 3.87 3.45 14.24; 1.41 3.26 14.66; 0.36 5.62 6.16; 2.83 5.62 6.00; 2.00 4.49 8.15; 1.18 6.75 8.11; 0.31 5.62 10.08; 2.79 5.59 10.20; 2.04 4.50 12.56; 1.13 6.70 12.14; 0.21 5.60 14.10; 2.65 5.69 14.78; 2.01 1.10 6.16; 4.47 1.10 6.00; 3.65 6.75 8.15; 2.83 2.23 8.11; 2.02 1.10 10.17; 4.48 1.10 10.19; 3.60 6.73 12.19; 2.88 2.27 12.23; 1.94 1.02 14.00; 4.42 1.11 14.23"}, "run_times": ["structure search with the learned potential PET-MAD and D3 (94 atoms): 120 s on 16 vCPUs (Intel Xeon).", "r²SCAN+rVV10 relaxation of the stack in our DFT code (94 atoms): 295 s on 16 vCPUs (AMD EPYC).", "r²SCAN+rVV10 gating of the stack with frozen ions in our DFT code (94 atoms): 442 s on 16 vCPUs (AMD EPYC).", "r²SCAN+rVV10 gating of the stack with relaxed ions in our DFT code (94 atoms): 918 s on 32 vCPUs (AMD EPYC).", "r²SCAN+rVV10 dielectric response of the bulk crystal in our DFT code (8 atoms): 21 s on 16 vCPUs (AMD EPYC)."]}